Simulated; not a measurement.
{"material": "Fd-3m LaNi₂(110) on Pnnm PtGe₂(110)", "family": "joints between two conductors", "design": {"substrate": "PtGe2", "film": "LaNi2", "fit": 1}, "method": "One abrupt interface between two stoichiometric slabs in vacuum, at 0 K, with the film strained to the substrate. Indices are on the axes of each space group's standard setting. Each crystal was relaxed beforehand in r²SCAN+rVV10 in VASP. The learned potential PET-MAD ranked its faces and endings, and with D3 chose the arrangement, and but for magnetic metals and some other magnets set the film's thinning and inner displacements and each slab's far face, which DFT holds as they are. r²SCAN+rVV10 in our DFT code (PAW, 480 eV, dipole correction) relaxed up to 6 Å on each side of the interface, and the same atoms of each slab alone, for up to three pairs of endings. The values are those of the pair with the highest work of separation less the cost of its two cuts, which is the potential's less what the bare slabs gain in DFT.", "check_against_measurements": {"summary": "The works were compared with published values for 30 pairs. The 6 pairs of solid elements, whose values rest on estimated surface energies, were 0.27 J/m² off (root mean square), but the 24 of a metal on a carbide, nitride or boride, mostly measured as liquid drops and then raised by 28% (the median by which the solid metals' calculated surface energies exceed their liquids' measured surface tensions), were 1.3 J/m² too high on average, and their differences hardly beat predicting none (1.15 against 1.26 J/m²). The work functions of 41 faces, nearly all of elements, were 0.31 eV off, and 0.11 eV too low on average. Works between other compounds, and the distance, are unchecked. About a fifth of the library was added after this comparison: most of its magnets, ordered alloys and semimetals, every crystal of over 24 atoms, and those with Pr, Nd or a noble gas.", "properties": {"work of separation": {"bar": "missed, with an error in a change of 1.18 J/m², against a bar of 0.45 and 1.44 for predicting no change", "least_change_taken_as_resolved": "1.45 J/m²"}, "contact potential": {"bar": "missed, with an error in a change of 0.41 eV, against a bar of 0.30 and 0.82 for predicting no change", "least_change_taken_as_resolved": "0.45 eV"}}}, "warnings": ["Nothing tests how far the two crystals would react in time, or whether this interface could be grown. Other faces, endings or oxygen contents can give very different values."], "caution": "Some of these results are doubtful; see the notes after them.", "substrate": {"formula": "PtGe2", "space_group": "Pnnm", "lattice_lengths_A": [5.759, 6.216, 2.939], "face": "(110)", "cells_in_the_ending": 1, "outer_planes_before_relaxing": "Ge, Ge at 1.1 Å, Pt₂ at 1.9 Å, Ge at 2.8 Å", "on_the_relaxed_bare_face": "each element's outermost atom lies at a depth of 0.0 Å for Ge and 1.3 Å for Pt", "bare_work_function_eV": 4.42}, "film": {"formula": "LaNi2", "space_group": "Fd-3m", "lattice_lengths_A": [7.277, 7.277, 7.277], "face": "(110)", "cells_in_the_ending": 1, "outer_planes_before_relaxing": "Ni₂, La₂Ni₂ at 1.3 Å, Ni₂ at 2.6 Å", "on_the_relaxed_bare_face": "each element's outermost atom lies at a depth of 0.0 Å for La and 1.3 Å for Ni", "note": "The lattice lengths are the unstrained crystal's, and the bare levels the strained film's.", "bare_work_function_eV": 2.78}, "fit": "2 cells of LaNi₂(110) on 3 of PtGe₂(110), with [1-12] along [001], in 74.7 Å² and 114 atoms; the film is strained by +0.9% and −1.1% in the plane and +0.3% along its normal", "values": {"work_of_separation_J_per_m2": 2.81, "shortest_distance_across_A": 2.32, "contact_potential_eV": -1.63}, "standard_errors": {}, "definitions": {"work_of_separation_J_per_m2": "The energy to part the interface into two relaxed slabs, with the film still strained.", "shortest_distance_across_A": "The shortest distance between an atom of the substrate and one of the film.", "contact_potential_eV": "The film's work function less the substrate's, on the bare faces that join."}, "search": ["the learned potential PET-MAD, with D3's dispersion, relaxed 32 placings of 2 pairs of endings, and has a work of separation of 2.97 J/m² for this one", "PtGe₂ ends, before relaxing and in one cell of its face, in Ge, Ge at 1.1 Å, Pt₂ at 1.9 Å, Ge at 2.8 Å", "LaNi₂ ends, before relaxing and in one cell of its face, in Ni₂, La₂Ni₂ at 1.3 Å, Ni₂ at 2.6 Å"], "other_endings": ["in the same DFT with LaNi₂ ending in La₂Ni₂, Ni₂ at 1.3 Å, La₂Ni₂ at 2.6 Å, which ranks 0.40 J/m² behind: contact potential −1.73 eV and work of separation 2.47 J/m², with a bare work function of 2.68 eV for LaNi₂ and Ni–Ge nearest across (its joined cell's furthest atom, of La, moved 2.23 Å; less sure, for a rearranged joined cell and a rearranged bare slab)"], "bonding": "shortest distance across 2.32 Å (Ni–Ge, the film's atom first); contacts within 1.17 times their covalent radii and 0.7 Å of both atoms' shortest: Ni–Ge 17.4 per nm² at 2.32–2.60 Å, Ni–Pt 6.7 per nm² at 2.81–3.02 Å, La–Pt 4.0 per nm² at 2.81–3.48 Å, La–Ge 2.7 per nm² at 3.04–3.20 Å", "structure": {"cell_A": [[-8.816, 0.0, 0.0], [-2.939, -8.474, 0.0], [0.0, 0.0, 38.4]], "symbols": "Ge Ge Pt Pt Ge Ge Ge Ge Pt Pt Ge Ge Ge Ge Pt Pt Ge Ge Ge Ge Pt Pt Ge Ge Ge Ge Pt Pt Ge Ge Ge Ge Pt Pt Ge Ge Ge Ge Pt Pt Ge Ge Ge Ge Pt Pt Ge Ge Ge Ge Pt Pt Ge Ge La La Ni Ni Ni Ni La La Ni Ni Ni Ni La La Ni Ni Ni Ni La La Ni Ni Ni Ni La La Ni Ni Ni Ni La La Ni Ni Ni Ni La La Ni Ni Ni Ni La La Ni Ni Ni Ni La La Ni Ni Ni Ni La La Ni Ni Ni Ni", "substrate_atoms": 54, "positions_from_the_learned_potential_A": [[-8.81, -3.14, 7.08], [-7.35, -7.28, 7.82], [-8.82, -0.74, 8.51], [-7.34, -4.92, 8.5], [-7.35, -2.56, 9.46], [-8.82, -5.61, 10.43], [-8.81, -8.07, 10.75], [-7.35, -2.68, 11.92], [-8.82, -4.56, 12.71], [-7.35, -0.32, 12.71], [-7.35, -6.45, 13.52], [-8.84, -0.97, 14.73], [-8.85, -3.47, 15.03], [-7.32, -6.44, 15.96], [-8.79, -8.41, 16.6], [-7.31, -4.13, 16.87], [-7.28, -1.7, 17.71], [-8.32, -3.8, 19.09], [-5.88, -3.14, 7.08], [-4.41, -7.28, 7.82], [-5.88, -0.74, 8.51], [-4.41, -4.92, 8.5], [-4.41, -2.56, 9.46], [-5.88, -5.61, 10.43], [-5.88, -8.07, 10.75], [-4.41, -2.68, 11.92], [-5.88, -4.56, 12.71], [-4.41, -0.32, 12.71], [-4.4, -6.45, 13.48], [-5.87, -1.17, 14.52], [-5.8, -3.58, 15.0], [-4.47, -6.53, 15.94], [-5.95, -8.34, 16.9], [-4.43, -4.23, 17.03], [-4.61, -1.86, 17.83], [-5.25, -6.97, 18.9], [-2.94, -3.14, 7.08], [-10.28, -7.28, 7.82], [-2.94, -0.74, 8.51], [-10.28, -4.92, 8.5], [-1.47, -2.56, 9.46], [-2.94, -5.61, 10.43], [-2.94, -8.07, 10.75], [-1.47, -2.68, 11.92], [-2.94, -4.56, 12.71], [-1.47, -0.32, 12.71], [-10.3, -6.44, 13.51], [-2.94, -1.03, 14.69], [-2.93, -3.51, 15.07], [-10.19, -6.47, 15.97], [-2.92, -8.3, 16.96], [-1.44, -4.12, 17.06], [-1.6, -1.71, 18.02], [-2.88, -5.94, 18.19], [-3.73, -7.01, 31.32], [-9.06, -7.72, 31.31], [-6.39, -7.36, 30.77], [-7.86, -5.25, 30.8], [-8.49, -0.95, 29.87], [-10.16, -5.32, 29.87], [-7.9, -6.85, 28.44], [-7.81, -3.65, 28.44], [-10.8, -7.37, 28.68], [-6.39, -1.01, 28.66], [-10.1, -5.27, 27.24], [-8.56, -0.99, 27.24], [-3.46, -6.83, 25.96], [-9.33, -7.9, 25.96], [-6.39, -7.36, 25.96], [-7.86, -5.25, 25.96], [-8.62, -1.04, 24.75], [-10.07, -5.26, 24.72], [-8.21, -7.06, 23.0], [-7.77, -3.77, 23.39], [-10.88, -7.4, 23.53], [-6.38, -1.06, 23.48], [-10.16, -5.24, 22.22], [-8.51, -1.1, 22.3], [-2.94, -7.28, 20.9], [-8.36, -7.03, 19.04], [-6.21, -7.19, 20.98], [-7.83, -5.14, 21.01], [-8.69, -1.4, 19.59], [-10.11, -5.15, 19.78], [-6.66, -2.77, 31.32], [-3.18, -3.49, 31.31], [-9.33, -3.13, 30.77], [-1.99, -1.01, 30.8], [-5.56, -5.19, 29.87], [-4.29, -1.08, 29.87], [-2.02, -2.62, 28.44], [-4.87, -7.89, 28.44], [-4.92, -3.13, 28.68], [-3.45, -5.25, 28.66], [-4.22, -1.03, 27.24], [-5.62, -5.22, 27.24], [-6.4, -2.59, 25.96], [-3.45, -3.66, 25.96], [-9.33, -3.12, 25.96], [-1.99, -1.01, 25.96], [-5.68, -5.24, 24.66], [-4.17, -0.98, 24.69], [-2.07, -2.64, 23.37], [-5.02, -7.78, 23.42], [-4.86, -3.09, 23.32], [-3.49, -5.24, 23.34], [-4.08, -0.97, 22.04], [-5.55, -5.06, 22.01], [-6.23, -2.03, 20.8], [-3.39, -3.59, 20.23], [-9.33, -3.14, 21.09], [-1.8, -1.02, 21.05], [-6.08, -4.86, 19.39], [-3.46, -0.71, 19.5]], "relaxed_positions_A": [[-8.81, -3.14, 7.08], [-7.35, -7.28, 7.82], [-8.82, -0.74, 8.51], [-7.34, -4.92, 8.5], [-7.35, -2.56, 9.46], [-8.82, -5.61, 10.43], [-8.81, -8.07, 10.75], [-7.35, -2.68, 11.92], [-8.82, -4.56, 12.71], [-7.35, -0.32, 12.71], [-7.35, -6.45, 13.51], [-8.84, -0.97, 14.73], [-8.85, -3.49, 15.03], [-7.31, -6.48, 15.93], [-8.79, -8.45, 16.61], [-7.34, -4.19, 16.87], [-7.31, -1.75, 17.63], [-8.24, -3.77, 19.11], [-5.88, -3.14, 7.08], [-4.41, -7.28, 7.82], [-5.88, -0.74, 8.51], [-4.41, -4.92, 8.5], [-4.41, -2.56, 9.46], [-5.88, -5.61, 10.43], [-5.88, -8.07, 10.75], [-4.41, -2.68, 11.92], [-5.88, -4.56, 12.71], [-4.41, -0.32, 12.71], [-4.4, -6.45, 13.51], [-5.87, -1.18, 14.49], [-5.8, -3.6, 15.01], [-4.5, -6.54, 15.97], [-5.95, -8.4, 16.89], [-4.44, -4.25, 17.06], [-4.59, -1.88, 17.82], [-5.17, -7.2, 18.93], [-2.94, -3.14, 7.08], [-10.28, -7.28, 7.82], [-2.94, -0.74, 8.51], [-10.28, -4.92, 8.5], [-1.47, -2.56, 9.46], [-2.94, -5.61, 10.43], [-2.94, -8.07, 10.75], [-1.47, -2.68, 11.92], [-2.94, -4.56, 12.71], [-1.47, -0.32, 12.71], [-10.3, -6.44, 13.53], [-2.94, -1.04, 14.67], [-2.95, -3.54, 15.08], [-10.24, -6.52, 15.98], [-2.97, -8.32, 17.01], [-1.43, -4.16, 17.04], [-1.63, -1.81, 18.04], [-2.92, -5.94, 18.2], [-3.69, -6.96, 31.34], [-9.02, -7.67, 31.34], [-6.36, -7.31, 30.8], [-7.83, -5.2, 30.82], [-8.46, -0.9, 29.89], [-10.13, -5.27, 29.89], [-7.86, -6.8, 28.46], [-7.78, -3.6, 28.46], [-10.76, -7.32, 28.7], [-6.36, -0.96, 28.68], [-10.06, -5.22, 27.26], [-8.53, -0.94, 27.26], [-3.42, -6.77, 25.98], [-9.29, -7.85, 25.98], [-6.35, -7.31, 25.98], [-7.83, -5.2, 25.98], [-8.58, -1.0, 24.75], [-10.03, -5.19, 24.73], [-8.16, -6.98, 23.06], [-7.73, -3.7, 23.38], [-10.83, -7.36, 23.56], [-6.34, -1.01, 23.48], [-10.09, -5.18, 22.22], [-8.47, -1.06, 22.29], [-2.94, -7.18, 20.98], [-8.35, -6.92, 18.92], [-6.26, -7.18, 20.98], [-7.8, -5.12, 21.0], [-8.67, -1.35, 19.55], [-10.11, -5.07, 19.74], [-6.63, -2.72, 31.34], [-3.15, -3.44, 31.34], [-9.3, -3.08, 30.8], [-1.95, -0.96, 30.82], [-5.52, -5.14, 29.89], [-4.25, -1.03, 29.89], [-1.98, -2.57, 28.46], [-4.84, -7.84, 28.46], [-4.88, -3.08, 28.7], [-3.42, -5.2, 28.68], [-4.18, -0.98, 27.26], [-5.59, -5.17, 27.26], [-6.36, -2.54, 25.98], [-3.41, -3.61, 25.98], [-9.29, -3.07, 25.98], [-1.95, -0.96, 25.98], [-5.65, -5.2, 24.67], [-4.15, -0.95, 24.7], [-2.04, -2.6, 23.37], [-4.99, -7.78, 23.45], [-4.85, -3.06, 23.33], [-3.44, -5.21, 23.38], [-4.06, -0.93, 22.09], [-5.54, -5.08, 22.06], [-6.19, -1.98, 20.74], [-3.4, -3.62, 20.28], [-9.31, -3.08, 21.08], [-1.77, -0.97, 21.02], [-5.97, -5.01, 19.43], [-3.49, -0.76, 19.53]], "largest_force_eV_per_A": 0.023}, "notes_on_the_results": {"warnings": ["The joined cell has rearranged, moving an atom of Ge in PtGe₂ by 2.4 Å and an atom of La in LaNi₂ by 2.3 Å, and another search could end elsewhere.", "The crystals have begun to react or mix, and the values include that. These atoms have lost at least half of their shortest bonds to their own crystal, and are bonded to the other: 1 La of LaNi₂ (from Ni to Pt).", "Alone, the slab of PtGe₂ has rearranged, moving an atom of Ge by 1.2 Å. Its bare levels are that slab's, and the work is measured against it.", "Alone, the slab of LaNi₂ has rearranged, moving an atom of La by 3.1 Å. Its bare levels are that slab's, and the work is measured against it."]}, "run_times": ["structure search with the learned potential PET-MAD and D3 (114 atoms): 296 s on 16 vCPUs (Intel Xeon).", "r²SCAN+rVV10 relaxation of a slab in our DFT code, 4 runs (54 to 114 atoms): 63 to 257 s each on 16 vCPUs (AMD EPYC, Intel Xeon).", "r²SCAN+rVV10 single point of a slab in our DFT code, 4 runs (54 to 114 atoms): 46 to 378 s each on 16 vCPUs (AMD EPYC).", "r²SCAN+rVV10 relaxation of a slab in our DFT code (60 atoms): 929 s on 16 vCPUs (Intel Xeon).", "r²SCAN+rVV10 single point of a slab in our DFT code (60 atoms): 501 s on 16 vCPUs (AMD EPYC)."]}